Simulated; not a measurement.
{"formula": "MnPd", "space_group": "P4/mmm", "property": "relaxed structure and ground state", "method": {"name": "optB86b-vdW", "program": "VASP 6.6.1", "in_general": "The crystal is relaxed with density functional theory in VASP, a plane-wave PAW code, using optB86b-vdW, a nonlocal van der Waals functional, with spin. DFT starts from a learned potential's guess (PET-MAD or PET-OMat) where that lies near the starting structure, and from the starting structure too where the guess goes far. A few collinear magnetic orders are tried wherever a moment survives, and the relaxation keeps the starting symmetry unless such an order lowers it. All this is at 0 K, for perfectly ordered crystals, without zero-point energy, spin–orbit coupling or a Hubbard U. VASP gives the energies, forces and stresses, and our own optimiser moves the atoms and the cell, with the stress corrected for the finite cutoff.", "caveats": ["This functional's exchange is a GGA's, which makes a magnetic insulator's gap far too narrow, or closes it. In our test rev-vdW-DF2 gave NiCl₂ 1.0 eV, where HSE06 gave 4.2."]}, "notes": ["This functional's exchange is a GGA's, which makes a magnetic insulator's gap far too narrow, or closes it. In our test rev-vdW-DF2 gave NiCl₂ 1.0 eV, where HSE06 gave 4.2."], "values": {"volume_Å3_per_atom": 14.22, "density_g_per_cm3": 9.42, "formation_energy_eV_per_atom": -0.286, "band_gap_eV": 0.0, "magnetic_order": "antiferromagnetic", "net_spin_moment_μB_per_formula_unit": 0.0, "largest_atomic_spin_moment_μB": 3.71}, "structure": {"cell": {"a": 2.779, "c": 3.68}, "sites": [["Mn", "1a", 0, 0, 0], ["Pd", "1d", 0.5, 0.5, 0.5]], "relaxed_in": "optB86b-vdW", "starting_structure": "a calculated one from the Materials Project", "before_relaxation": {"space_group": "Pm-3m", "cell": {"a": 3.11}, "sites": [["Mn", "1a", 0, 0, 0], ["Pd", "1b", 0.5, 0.5, 0.5]]}}, "measured": ["Measured at an unlisted temperature: a = 2.877 Å and c = 3.585 Å (Philosophical Magazine, Serie 8 16, 1063, 1967; COD 1522067). The relaxed volume is 4.2% smaller."], "notes_on_the_results": {"notes": ["Relaxed MnPd: space group P4/mmm, 2 atoms in the primitive cell, 14.22 Å³ per atom, 9.42 g/cm³", "The crystal began in space group Pm-3m with 2 atoms in the primitive cell, and lost some of that symmetry.", "Neighbours: Mn has 8 Pd at 2.69 Å and 4 Mn at 2.78 Å [cuboctahedron]. Pd has 8 Mn at 2.69 Å and 4 Pd at 2.78 Å [cuboctahedron].", "Formation energy: −0.286 eV per atom, from antiferromagnetic γ-Mn (space group I4/mmm, not its usual form) and fcc Pd (space group Fm-3m, ferromagnetic in optB86b-vdW, unlike the real metal).", "Magnetism: antiferromagnetic, with no net moment. Spins are opposed in all of the Mn–Mn pairs at 2.78 Å and in none at 3.68 Å. The spins form alternating (110) layers, 2.0 Å apart. The moments within atomic spheres, whose radii are about 0.4 of each atom's shortest bond and so grow with it, are Mn ±3.71 μB.", "This is the lowest state found from seven collinear starts. On the structure relaxed from parallel spins, rougher runs with fewer k-points give the states these energies in meV per Mn, by the share of Mn–Mn pairs that are opposed: all at 3.09 Å, −68; this order (2/3 at 3.09 Å), −45; half at 3.09 Å, −25; 1/3 at 3.09 Å, −22; parallel, 0. With each relaxed and with the full k-points, this state lies 292 meV per Mn below parallel spins. The order that is lowest in the list was relaxed too, and ended clearly higher. The list leaves out further states, from −18.4 up.", "This order ends lower than in the list, after a relaxation that strains the crystal by up to 17.4%.", "Band gap (optB86b-vdW): none, so it is a metal. Its electrons could fill whole bands, but these overlap the next by at least 1.51 eV. The density of states at the Fermi level, averaged over about 0.1 eV, is 0.18 per eV per atom."]}, "run_times": {"this_calculation": ["VASP, optB86b-vdW single point, 11 runs (spin-polarised, light settings): from 17 s (2 atoms, 1,372 k-points) to 4.0 min (8 atoms, 432 k-points) on 16 vCPUs, summing to 12 min.", "The learned potential PET-OMat, finite-difference Hessian to precondition DFT's relaxation, 6 runs: from 7 s (2 atoms) to 10 s (4 atoms) on 4 vCPUs (AMD EPYC), summing to 50 s.", "VASP, optB86b-vdW relaxation, 6 runs (spin-polarised): from 86 s (2 atoms, 1,458 k-points, 3 steps) to 6.5 min (4 atoms, 320 k-points, 8 steps) on 16 vCPUs, summing to 19 min.", "VASP, optB86b-vdW single point with band energies (4 atoms, 1,936 k-points, bands at 194 k-points, spin-polarised): 2.7 min on 16 vCPUs (AMD EPYC).", "Together these used 9.0 vCPU-hours."]}}